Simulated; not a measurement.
{"formula": "VRuP2", "space_group": "Pmc2_1", "property": "Mössbauer parameters", "of": {"nucleus": "99Ru"}, "method": {"name": "r²SCAN", "program": "dft", "known_error": "In our tests its isomer shifts missed 11 measured ones by 0.06 mm/s on average, of a range of 1.9."}, "notes": ["The parameters are for atoms at rest. Velocities are for the γ ray of 89.4 keV. The coupling is eQVzz, for the excited level's tabulated quadrupole moment Q of +231 mb (Stone, IAEA, INDC(NDS)-0833, 2021).", "The hyperfine field rests on the calculated magnetic order, leaves out its orbital and dipolar parts, which can be as large, and isn't given as a value. In our tests on two oxides, with parallel spins, it was 0.9 and 2.9 times the measured one.", "The isomer shift is against Ru metal, from the density at the nucleus by a straight line that is fitted to the measured shifts of 11 sites. Four of those are complex ions, which we calculated in salts of our own choice. We haven't compared this nucleus's calculated couplings with measured ones.", "The gradients are those of the magnetic state, whose order, uneven filling of the orbitals or slight distortion can give a site a gradient or an asymmetry that the structure's symmetry forbids.", "The gradient at Ru depends on how its open d shell is filled, which spin–orbit coupling, left out here, can change. In our tests on four salts of Fe with nearly degenerate d orbitals, the splittings were mostly 1.6 to 3 times too large.", "The remaining notes are on the crystal's structure and ground state.", "r²SCAN can give a metal moments that are too large, or that the real one lacks, and can choose the wrong order."], "values": {"sites": {"Ru": {"isomer_shift_mm_per_s": -0.44, "quadrupole_coupling_mm_per_s": 0.54, "Vzz_1e21_V_per_m2": 6.92, "asymmetry": 0.63, "Vzz_axis": "along a", "contact_hyperfine_field_T": null}}}, "structure": {"cell": {"a": 3.212, "b": 6.17, "c": 5.43}, "sites": [["V", "2a", 0, 0.0402, 0], ["Ru", "2b", 0.5, 0.4392, 0.0089], ["P", "2a", 0, 0.3193, 0.3152], ["P", "2b", 0.5, 0.1849, 0.6899]], "relaxed_in": "r²SCAN", "starting_structure": "a calculated one, made by putting other elements into a structure from the Materials Project or the Crystallography Open Database and relaxing it with the learned potential PET-OMat"}, "ground_state": {"method": "r²SCAN", "program": "dft", "energy_above_hull_meV_per_atom": 55, "magnetic_order": "antiferromagnetic"}, "notes_on_the_results": {"notes": ["At Ru the calculation gives a contact hyperfine field of size 6.3 T.", "By Löwdin's projections, Ru's d orbitals hold 7.42 electrons, and dxy + dx²−y² − (dxz + dyz)/2 − dz² is +0.01, with z along the axis of Vzz. These counts move charge from anions to cations, so they compare only between sites with like neighbours, and to about 0.03 electron. A positive imbalance makes Vzz more positive, but uneven p orbitals, which aren't counted, often outweigh it."]}, "run_times": {"this_property": ["r²SCAN single point with electric field gradients, 2 runs (16 atoms, spin-polarised): 51 s (396 k-points) and 82 s (864 k-points) on 16 vCPUs (AMD EPYC).", "r²SCAN single point (16 atoms, 420 k-points, spin-polarised): 59 s on 16 vCPUs (AMD EPYC).", "Together these used 51 vCPU-minutes."]}}